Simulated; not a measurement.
{"formula": "Li2NbOF5", "space_group": "C2", "property": "spin–orbit splittings at the band edges", "method": {"name": "r²SCAN with spin–orbit coupling", "program": "dft", "known_error": "In our tests on 11 semiconductors with no atom heavier than tellurium, r²SCAN's split-off energies were typically 5% under the measured ones (in Carrier and Wei, arXiv:cond-mat/0403409), while its gaps are usually too narrow, and its spin splittings have had only one test against measurement (Sakano et al., arXiv:1205.3005)."}, "notes": ["The bands, and so the gap, were made self-consistent with spin–orbit coupling, with no atom moved.", "The remaining notes are on the crystal's structure and ground state.", "In a wide-gap oxide of Ti, V, Nb, Ta, Mo or W, the gap in r²SCAN is typically 0 to 15% below the measured edge of absorption, by our tests."], "structure": {"cell": {"a": 9.212, "b": 6.647, "c": 5.657, "beta": 125.65}, "sites": [["Li", "4c", 0.1741, 0, 0.1986], ["Nb", "2a", 0, 0.5171, 0], ["O", "2a", 0, 0.7811, 0], ["F", "2a", 0, 0.1972, 0], ["F", "4c", 0.1578, 0.4823, 0.8802], ["F", "4c", 0.2045, 0.4803, 0.4015]], "relaxed_in": "r²SCAN", "starting_structure": "a calculated one from the Alexandria database"}, "values": {"r²SCAN_gap_without_the_coupling_eV": 5.26, "r²SCAN_gap_with_the_coupling_eV": 5.25, "valence_top_at": "Γ", "conduction_bottom_at": "Γ", "valence_spin_splitting_meV": 0, "valence_spin_splitting_coefficient_α_eV_Å": "under 0.05", "conduction_spin_splitting_meV": 0, "conduction_spin_splitting_coefficient_α_eV_Å": "under 0.05"}, "ground_state": {"method": "r²SCAN", "program": "dft", "energy_above_hull_meV_per_atom": 23, "magnetic_order": "none"}, "notes_on_the_results": {"notes": ["Without the coupling, the valence edge at Γ has three levels within 201 meV. With it, the second pair of levels there lies 156 meV lower than the first, and the third 203 meV lower. The closest fit to one threefold level has a split-off energy of 22 meV. That doesn't count as a value, since unrelated levels can fit so small an energy by chance.", "Without the coupling, the conduction edge isn't a threefold level that lies clear of the other bands, so it gets no split-off energy.", "Spins at the valence edge: the band's two branches lie within 1 meV of each other. Near Γ they have no splitting that is linear in k, or one with a coefficient under 0.05 eV Å. The fit gives about 0.011, which is too small to be resolved here.", "Spins at the conduction edge: the band's two branches lie within 1 meV of each other. Near Γ they have no splitting that is linear in k, or one with a coefficient under 0.05 eV Å. The fit gives about 0.014, which is too small to be resolved here.", "The remaining notes are on the crystal's structure and ground state.", "The crystal's relaxation began in space group P1 with 9 atoms in the primitive cell, and ended within 0.03 Å of the higher symmetry of space group C2.", "Another structure of this formula, one from the Materials Project in space group Cm, lies 17 meV per atom below the crystal."]}, "run_times": {"this_property": ["r²SCAN+SOC single point with band energies (9 atoms, 4×4×4 k-mesh, with a search for the band edges over many further k-points): 29 s on 16 vCPUs (Intel Xeon)."]}}